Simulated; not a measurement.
{"formula": "C18H20N8NiO2", "space_group": "P-1", "property": "refractive index and optical absorption", "method": {"name": "r²SCAN+rVV10 by independent particles, moved to HSE06's gap, without excitons, local fields, phonons or spin–orbit coupling", "program": "dft"}, "notes": ["The onsets rest on HSE06's gap, which is too narrow in such crystals, and leave out excitons, which lower a real edge and so take back much of that error, or reverse it. In our two tests, that gap lay 0.3 and 0.4 eV above the measured edge of absorption.", "The remaining notes are on the crystal's structure and ground state.", "In a crystal of molecules, the gap in r²SCAN+rVV10 was typically 35 to 45% narrower than by G₀W₀ in our tests."], "caution": "Some of these results are doubtful; see the notes after them.", "structure": {"cell": {"a": 4.464, "b": 10.247, "c": 10.603, "alpha": 110.41, "beta": 100.82, "gamma": 89.9}, "sites": [["Ni", "1a", 0, 0, 0], ["C", "2i", 0.0978, 0.1691, 0.1394], ["C", "2i", 0.1612, 0.6435, 0.4628], ["C", "2i", 0.1493, 0.8574, 0.4055], ["C", "2i", 0.2349, 0.0505, 0.897], ["C", "2i", 0.2617, 0.7983, 0.5171], ["C", "2i", 0.2992, 0.6435, 0.2503], ["C", "2i", 0.3213, 0.6134, 0.0106], ["C", "2i", 0.4031, 0.5686, 0.122], ["C", "2i", 0.4186, 0.5454, 0.8893], ["O", "2i", 0.4148, 0.1815, 0.452], ["N", "2i", 0.16, 0.2751, 0.2309], ["N", "2i", 0.2454, 0.5748, 0.3298], ["N", "2i", 0.2626, 0.7778, 0.2827], ["N", "2i", 0.3884, 0.0787, 0.8316], ["H", "2i", 0.0861, 0.3693, 0.5462], ["H", "2i", 0.1002, 0.1481, 0.6179], ["H", "2i", 0.1654, 0.8521, 0.6075], ["H", "2i", 0.1769, 0.6995, 0.0177], ["H", "2i", 0.2351, 0.9656, 0.4358], ["H", "2i", 0.2335, 0.4675, 0.2914], ["H", "2i", 0.2741, 0.5944, 0.5339], ["H", "2i", 0.3617, 0.8315, 0.2329], ["H", "2i", 0.3389, 0.2037, 0.37], ["H", "2i", 0.3515, 0.5811, 0.8039]], "relaxed_in": "r²SCAN+rVV10", "starting_structure": "a measured one from the Crystallography Open Database"}, "values": {"refractive_index_at_long_wavelengths": 1.73, "electronic_permittivity": 3.0, "refractive_index_at_589_nm": 1.76, "refractive_index_at_589_nm_by_polarisation": {"at 29° from a": 1.61, "at 6° from b": 1.78, "at 31° from c": 1.88}, "birefringence_at_long_wavelengths": 0.241, "birefringence_at_589_nm": 0.264, "abbe_number": 32, "onset_of_direct_absorption_at_1_per_μm_eV": 4.86, "onset_above_band_gap_eV": 1.26, "onset_of_direct_absorption_at_10_per_μm_eV": 5.12, "direct_absorption_at_589_nm_per_μm": 0, "efficiency_of_an_ideal_solar_cell_0.5_μm_thick_by_direct_absorption_percent": 0.0}, "ground_state": {"method": "r²SCAN+rVV10", "program": "dft", "energy_above_hull_meV_per_atom": 203, "magnetic_order": "none"}, "notes_on_the_results": {"notes": ["The shift to HSE06's gap, of 1.56 eV, is probably set by d or f levels. It would then be false for the other transitions, and this spectrum far from the real one.", "Every transition is moved up by 1.56 eV, which makes the least direct gap 3.73 eV, as in HSE06. The band gap in HSE06 is 3.60 eV, and without phonons nothing is absorbed between the two.", "The transition across r²SCAN+rVV10's least direct gap, at Γ, is forbidden or nearly so: its Kane energy 2|p|²/m is under 0.01 eV. The first transition at that point whose mean Kane energy is 1 eV or more lies 1.86 eV higher.", "Direct absorption that is under 1 per μm, but can still matter in a thick piece, begins at the least direct gap of 3.73 eV.", "Some polarisation reaches 1 per μm at 4.65 eV, and at 5.07 eV all of them do, a spread of 0.43 eV. The first polarisation lies nearly perpendicular to the ac plane and the last at 26° from c, 79° apart. In between, the strongest absorption falls back to 0.03 per μm, at 4.81 eV.", "Up to 11 eV, the mean ε₂, smoothed by 0.1 eV, has 5 peaks, of which the lowest in energy and the most prominent are 4.3 at 5.6 eV, 2.3 at 7.1 eV, 1.8 at 7.7 eV and 2.9 at 8.8 eV.", "If this gap lies between the filled and the empty d levels of Ni, HSE06 may overstate it, since in pyrite it sets such levels over 1 eV farther apart than GW does (Zhang and Jiang, 2021, Front. Chem. 9, 747972). The onsets would then be too high, and the index too low.", "The remaining notes are on the crystal's structure and ground state.", "Its volume ends 5% smaller than in the measured structure from which it began. The calculation leaves out thermal and zero-point expansion."], "on_the_method": {"known_error": "In our test on pyrite, in which so large a shift was set by d levels, this method put the edge of absorption over 1 eV too high."}}, "run_times": {"this_property": ["HSE06 single point with band energies (49 atoms, 24 k-points, bands at 4 k-points): 28 s on 32 vCPUs (Intel Xeon).", "r²SCAN+rVV10 single point with independent-particle optics (49 atoms, 48 k-points, 199 bands, k·p interpolation between the k-points): 34 s on 16 vCPUs (AMD EPYC).", "r²SCAN+rVV10 single point with independent-particle optics (49 atoms, 48 k-points, 1 k-point for the optics, 68 empty bands): 30 s on 16 vCPUs (Intel Xeon).", "Together these used 32 vCPU-minutes."]}}